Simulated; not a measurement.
{"material": "amorphous SiO₂/largely crystalline HfO₂ with an oxide layer of 75% Pm and 25% Mg", "family": "dipole layers between amorphous silica and largely crystalline hafnia", "design": {"dopant": "Pm", "codopant": "Mg", "share": 25}, "added_cations_1e14_per_cm2": {"Mg": 1.81, "Pm": 5.44}, "method": "Learned potentials made this structure. NEP89 quenched the two films, and PET-MAD relaxed them, and then, with every mass set to 25 u, melted the middle of the stack at 5000 K, held it at 3200 K for 4.5 ps, cooled it to 1400 K in 9 ps and then to 100 K, and relaxed it. r²SCAN in our DFT code at 500 eV (PAW, Γ point, dipole correction) then relaxed it for up to 12 steps, towards 0.12 eV/Å. Atoms tagged 0 stayed where the potentials put them, and those tagged 2 moved as one body. The undoped stacks' and crystalline oxides' values were calculated beforehand in our DFT code, with the same PAW files. A threshold shift is the vacuum step of a blank, which is the same stack with a layer of HfO₂, less this stack's. The learned potential is poor for open 4f shells, so it melted La in place of Pm, and only the DFT relaxation tells the two apart. There Pm is trivalent, with its 4f electrons held in the core, so their levels are left out of the gap.", "check_against_measurements": "This method missed its check: for six elements, differences between mean shifts were 0.32 V off, where 0.25 was allowed and predicting no change gives 0.44. That supports a large change's direction, and not its size. The other quantities are unchecked. No measured shift was compared for Pm.", "limits": "There is no silicon channel, gate metal or fixed charge, and the layer was put at the interface by hand. The potentials have no explicit long-range electrostatics. PET-MAD's energies favour large dipoles more than r²SCAN's do, so it probably exaggerates differences between layers. The slab's free faces can set its gap. The melt's height is fixed by an assumed volume for each oxide, which the added thickness mostly repeats.", "note": "This is one small glass. Its step scatters from glass to glass by 0.6 to 1.2 V, depending on the layer, so only the mean of many is a prediction. A state's shares are as our DFT code divides it among the atoms, and another division would give other shares.", "caution": "Some of these results are doubtful; see the notes after them.", "zero_of_the_shifts": "The blank only adds HfO₂ to HfO₂, which should shift nothing, yet its vacuum step lies 0.26 ± 0.05 V from that of the stack with no layer, for an unknown cause. So the zero of these shifts is unsure by about that much, and those from the blank were mostly more negative than the measured ones.", "threshold_shift_of_all_cells_V": {"mean": -0.619, "standard_error": 0.078, "cells": 128, "mean_from_the_stack_with_no_layer": -0.355}, "r2SCAN": {"vacuum_step_hafnia_less_silica_eV": -1.683, "slab_gap_eV": 4.379, "highest_filled_state_shares": {"O": 0.95, "Si": 0.02, "Hf": 0.01, "Mg": 0.0, "Pm": 0.01}, "lowest_empty_state_shares": {"O": 0.41, "Si": 0.0, "Hf": 0.58, "Mg": 0.0, "Pm": 0.01}, "threshold_shift_V": -0.702, "largest_force_left_eV_per_angstrom": 0.521, "dopants": {"Mg": {"effective_coordination_number": 3.51, "oxygen_bond_angstrom": 1.995, "share_of_its_oxygens_on_Si": 0.43, "share_of_its_oxygens_on_Hf": 0.57}, "Pm": {"effective_coordination_number": 5.74, "oxygen_bond_angstrom": 2.394, "share_of_its_oxygens_on_Si": 0.39, "share_of_its_oxygens_on_Hf": 0.65}}, "Si_O_Si_bridges": 41, "oxygens_on_one_Si": 13, "O_O_bonds": 0}, "structure_from_the_learned_potentials": {"cell_angstrom": [10.5, 10.5, 29.0], "elements": "O Si Si Si O O O Si O O O Si Si O Si O Si Si Si O Si O O Si O O O Si Si O O O O O Si O O Si O O Si O O O O Si O O Si O O O O Si O Si O O O Si Si O O Si O O O O O O O O Hf O O Hf O O O O Hf O O Hf Hf O Hf O O O Hf O Hf O O O O O Hf O Hf O O O Hf O O Hf O O Hf Hf O O Hf O O O O Hf Hf O O O O Hf O Hf O O Hf O O O Hf O O O Hf O Hf O O Hf O O O Mg Pm Pm Pm O O Mg O O O O Pm O O Pm Pm", "tags": "1110001111100100011011100101100111000101100000110010101100000111001000012121221112122112221111122121211122121111212222112211112222121122222211211111111111111111111", "positions_angstrom": [[5.553, 4.205, 12.14], [5.415, 4.332, 13.787], [6.432, 7.31, 9.145], [1.159, 3.825, 5.916], [6.919, 7.622, 5.931], [6.469, 1.469, 6.153], [10.301, 4.27, 9.92], [10.133, 4.316, 11.529], [7.432, 0.69, 13.553], [5.649, 0.424, 9.822], [3.843, 0.676, 14.011], [8.874, 3.632, 6.241], [10.361, 4.846, 8.416], [1.795, 9.343, 10.262], [3.841, 4.795, 5.719], [1.033, 4.197, 7.502], [7.846, 0.888, 6.83], [7.099, 1.107, 9.843], [4.633, 9.729, 9.871], [4.77, 3.497, 5.32], [5.287, 3.146, 10.963], [9.897, 0.481, 12.865], [1.699, 6.316, 14.572], [8.081, 8.376, 6.815], [1.217, 0.791, 8.152], [8.681, 4.585, 12.147], [1.856, 8.238, 7.333], [3.566, 0.887, 12.443], [0.795, 10.268, 9.361], [8.982, 2.022, 6.534], [10.392, 9.069, 8.785], [4.518, 1.937, 11.722], [3.853, 9.944, 11.428], [9.612, 6.798, 13.913], [2.26, 1.358, 7.05], [3.602, 4.779, 7.318], [3.718, 9.927, 8.543], [8.35, 10.406, 12.46], [2.317, 4.683, 5.127], [8.037, 0.541, 10.996], [0.428, 1.272, 11.877], [7.567, 8.204, 8.374], [1.594, 2.268, 5.901], [10.159, 4.002, 5.289], [4.715, 6.122, 5.398], [6.066, 3.047, 6.204], [1.758, 9.256, 12.966], [6.679, 2.633, 10.277], [0.318, 7.854, 7.809], [0.245, 6.421, 8.582], [0.668, 5.295, 12.32], [8.157, 9.908, 6.274], [0.112, 0.797, 10.381], [4.162, 3.597, 8.261], [10.446, 2.8, 12.084], [2.465, 8.77, 11.625], [7.372, 3.883, 5.679], [3.384, 2.216, 7.862], [7.768, 0.681, 8.416], [3.17, 9.232, 7.166], [5.41, 7.195, 6.408], [4.264, 3.787, 9.857], [5.355, 8.315, 9.912], [0.342, 5.744, 13.893], [5.585, 6.609, 7.923], [2.811, 0.039, 6.273], [2.016, 1.282, 12.168], [9.612, 7.793, 6.688], [8.996, 4.578, 7.564], [4.389, 8.449, 6.476], [5.712, 3.369, 7.775], [7.071, 6.4, 10.259], [4.214, 10.47, 23.444], [7.258, 8.201, 15.139], [5.686, 10.471, 22.059], [2.599, 0.005, 19.71], [2.922, 8.728, 23.816], [8.206, 6.97, 21.865], [7.159, 5.283, 20.201], [9.388, 8.687, 19.366], [0.024, 1.19, 17.0], [8.21, 3.47, 21.866], [2.798, 3.494, 17.475], [4.214, 3.471, 23.447], [6.798, 5.224, 22.351], [4.002, 9.024, 19.568], [3.438, 2.475, 15.855], [5.681, 6.972, 22.057], [0.115, 1.72, 23.867], [0.115, 8.722, 23.87], [5.683, 8.484, 18.669], [2.146, 5.168, 20.018], [5.831, 1.957, 18.583], [6.979, 8.684, 20.268], [1.955, 7.26, 17.943], [2.961, 10.472, 21.859], [5.362, 8.72, 23.872], [1.566, 8.683, 20.202], [9.466, 3.47, 23.448], [7.138, 7.009, 18.196], [1.548, 5.225, 22.345], [1.667, 1.823, 20.216], [10.407, 4.447, 14.823], [7.121, 3.439, 18.031], [1.551, 1.723, 22.344], [0.43, 6.974, 22.054], [5.356, 5.63, 16.59], [6.801, 1.721, 22.352], [5.158, 8.842, 16.801], [7.099, 1.649, 20.204], [8.448, 6.845, 19.742], [0.381, 8.541, 18.007], [5.686, 3.472, 22.06], [9.791, 5.525, 19.269], [1.55, 8.723, 22.343], [0.435, 10.472, 22.054], [0.113, 5.222, 23.87], [5.36, 5.222, 23.873], [8.214, 8.837, 12.433], [2.938, 3.323, 19.541], [9.464, 6.972, 23.447], [8.212, 10.465, 21.867], [4.721, 6.639, 19.12], [9.533, 0.909, 18.815], [4.01, 1.386, 19.269], [8.168, 10.371, 19.744], [2.959, 3.473, 21.863], [9.469, 10.469, 23.446], [8.172, 5.224, 23.821], [8.175, 1.723, 23.822], [5.52, 7.277, 15.531], [2.919, 5.227, 23.816], [6.717, 10.45, 18.278], [8.835, 1.313, 15.948], [6.8, 8.721, 22.35], [2.954, 6.981, 21.861], [0.434, 3.474, 22.055], [2.922, 1.724, 23.816], [4.211, 6.973, 23.445], [5.363, 1.721, 23.873], [2.888, 7.096, 19.709], [1.532, 10.342, 18.028], [8.172, 8.721, 23.823], [6.043, 5.178, 18.379], [10.475, 3.101, 17.631], [5.08, 1.662, 16.639], [3.959, 8.043, 14.597], [3.3, 6.599, 13.428], [8.75, 2.842, 14.122], [0.778, 5.2, 17.013], [7.576, 6.654, 12.448], [9.944, 7.086, 16.991], [1.736, 1.421, 15.764], [9.226, 7.979, 15.403], [10.436, 9.513, 16.235], [3.041, 7.322, 11.659], [4.876, 3.741, 19.278], [5.338, 5.987, 13.814], [9.04, 3.346, 19.527], [6.733, 3.744, 14.464], [4.02, 3.726, 14.401], [2.302, 9.499, 15.107], [6.729, 0.068, 15.647]]}, "structure_after_r2SCAN": {"cell_angstrom": [10.5, 10.5, 29.0], "elements": "O Si Si Si O O O Si O O O Si Si O Si O Si Si Si O Si O O Si O O O Si Si O O O O O Si O O Si O O Si O O O O Si O O Si O O O O Si O Si O O O Si Si O O Si O O O O O O O O Hf O O Hf O O O O Hf O O Hf Hf O Hf O O O Hf O Hf O O O O O Hf O Hf O O O Hf O O Hf O O Hf Hf O O Hf O O O O Hf Hf O O O O Hf O Hf O O Hf O O O Hf O O O Hf O Hf O O Hf O O O Mg Pm Pm Pm O O Mg O O O O Pm O O Pm Pm", "tags": "1110001111100100011011100101100111000101100000110010101100000111001000012121221112122112221111122121211122121111212222112211112222121122222211211111111111111111111", "positions_angstrom": [[5.544, 4.262, 12.002], [5.459, 4.412, 13.63], [6.442, 7.288, 9.129], [1.159, 3.825, 5.916], [6.919, 7.622, 5.931], [6.469, 1.469, 6.153], [10.351, 4.283, 9.935], [10.154, 4.312, 11.537], [7.386, 0.694, 13.338], [5.712, 0.323, 9.883], [3.999, 0.58, 13.942], [8.874, 3.632, 6.241], [10.361, 4.846, 8.416], [1.768, 9.352, 10.293], [3.841, 4.795, 5.719], [1.033, 4.197, 7.502], [7.846, 0.888, 6.83], [7.105, 1.109, 9.826], [4.646, 9.674, 9.859], [4.77, 3.497, 5.32], [5.253, 3.135, 10.912], [9.906, 0.499, 12.848], [1.376, 6.172, 14.756], [8.081, 8.376, 6.815], [1.217, 0.791, 8.152], [8.684, 4.594, 12.108], [1.856, 8.238, 7.333], [3.606, 0.815, 12.392], [0.795, 10.275, 9.366], [8.982, 2.022, 6.534], [10.392, 9.069, 8.785], [4.528, 1.91, 11.689], [3.854, 9.883, 11.403], [9.408, 6.804, 13.898], [2.26, 1.358, 7.05], [3.602, 4.779, 7.318], [3.718, 9.927, 8.543], [8.396, 10.423, 12.334], [2.317, 4.683, 5.127], [8.167, 0.665, 10.914], [0.478, 1.285, 11.902], [7.567, 8.204, 8.374], [1.594, 2.268, 5.901], [10.159, 4.002, 5.289], [4.715, 6.122, 5.398], [6.066, 3.047, 6.204], [1.836, 9.297, 13.025], [6.628, 2.623, 10.211], [0.318, 7.854, 7.809], [0.245, 6.421, 8.582], [0.629, 5.303, 12.424], [8.157, 9.908, 6.274], [0.191, 0.85, 10.39], [4.162, 3.597, 8.261], [10.484, 2.818, 12.12], [2.414, 8.738, 11.65], [7.372, 3.883, 5.679], [3.384, 2.216, 7.862], [7.768, 0.681, 8.416], [3.17, 9.232, 7.166], [5.41, 7.195, 6.408], [4.198, 3.778, 9.849], [5.339, 8.246, 9.917], [0.051, 5.678, 13.961], [5.585, 6.609, 7.923], [2.811, 0.039, 6.273], [2.066, 1.303, 12.21], [9.612, 7.793, 6.688], [8.996, 4.578, 7.564], [4.389, 8.449, 6.476], [5.712, 3.369, 7.775], [7.113, 6.331, 10.173], [4.213, 10.518, 22.995], [7.123, 8.474, 14.99], [5.686, 10.519, 21.61], [2.637, 0.08, 19.292], [2.921, 8.775, 23.368], [8.206, 7.017, 21.416], [7.146, 5.384, 19.729], [9.386, 8.742, 19.203], [-0.014, 1.237, 16.607], [8.209, 3.518, 21.417], [2.687, 3.663, 17.114], [4.213, 3.518, 22.998], [6.797, 5.271, 21.902], [3.99, 9.058, 19.209], [3.352, 2.678, 15.526], [5.68, 7.019, 21.608], [0.114, 1.768, 23.418], [0.114, 8.769, 23.421], [5.615, 8.577, 18.211], [2.099, 5.231, 19.598], [5.793, 2.038, 18.194], [6.908, 8.738, 19.799], [1.835, 7.301, 17.571], [2.96, 10.519, 21.41], [5.361, 8.767, 23.424], [1.546, 8.767, 19.768], [9.465, 3.518, 22.999], [7.016, 7.098, 17.68], [1.547, 5.272, 21.896], [1.639, 1.855, 19.782], [10.034, 4.393, 14.831], [7.097, 3.5, 17.642], [1.55, 1.77, 21.895], [0.429, 7.021, 21.606], [5.24, 5.623, 16.217], [6.8, 1.768, 21.904], [4.836, 8.986, 16.387], [7.109, 1.695, 19.766], [8.482, 6.882, 19.121], [0.359, 8.671, 17.794], [5.685, 3.519, 21.611], [9.765, 5.404, 18.948], [1.55, 8.771, 21.894], [0.434, 10.52, 21.605], [0.112, 5.27, 23.421], [5.359, 5.27, 23.424], [8.278, 8.863, 12.211], [2.887, 3.382, 19.159], [9.463, 7.019, 22.998], [8.211, 10.512, 21.418], [4.667, 6.709, 18.681], [9.57, 0.826, 18.419], [4.03, 1.477, 18.987], [8.119, 10.387, 19.321], [2.958, 3.521, 21.414], [9.468, 10.516, 22.997], [8.172, 5.271, 23.372], [8.174, 1.771, 23.373], [5.452, 7.297, 15.223], [2.918, 5.274, 23.367], [6.664, 10.503, 17.812], [8.751, 1.367, 15.674], [6.799, 8.769, 21.901], [2.954, 7.028, 21.412], [0.433, 3.521, 21.606], [2.922, 1.771, 23.367], [4.21, 7.02, 22.996], [5.362, 1.768, 23.424], [2.866, 7.15, 19.287], [1.682, 10.354, 17.56], [8.172, 8.768, 23.374], [5.98, 5.232, 17.99], [10.482, 3.083, 17.407], [4.922, 1.784, 16.345], [3.76, 7.707, 14.369], [2.77, 6.343, 13.354], [8.574, 2.8, 13.887], [0.618, 5.234, 16.918], [7.672, 6.717, 12.274], [9.65, 7.191, 17.082], [1.742, 1.531, 15.42], [9.065, 8.095, 15.331], [10.433, 9.512, 15.984], [2.839, 7.238, 11.629], [4.822, 3.808, 18.866], [5.894, 6.001, 13.678], [8.916, 3.322, 19.094], [6.515, 3.463, 14.326], [3.905, 4.101, 14.111], [2.537, 9.51, 15.134], [6.487, 0.186, 15.311]]}, "notes_on_the_results": {"known_limit": "Where our DFT code holds a lanthanide's 4f shell in the core, it uses pslibrary's PAW files with an added f projector. That projector was set by agreement with VASP, so a repeat in VASP isn't wholly independent. "}, "run_times": ["melt and quench of 2 cells with the learned potential PET-MAD, 64 runs (163 atoms): 2,687 to 6,973 s each on 4 vCPUs (AMD EPYC, Intel Xeon).", "r²SCAN relaxation in our DFT code, 128 runs (163 atoms): 160 to 1,145 s each on 16 vCPUs (AMD EPYC, Intel Xeon).", "HSE06 single point in our DFT code, 4 runs (163 atoms): 549 to 961 s each on 16 vCPUs (AMD EPYC, Intel Xeon)."]}